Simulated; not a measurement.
{"formula": "Cu2In2Se3S", "space_group": "C2", "property": "spontaneous polarisation and its reversal", "method": {"name": "r²SCAN, with a search for a non-polar structure from which the Berry phase could be followed, at 0 K", "program": "The DFT code, with our own scripts for that search", "known_error": "The error of these figures isn't known, since our tests against measurement counted no such run."}, "notes": ["Of six far references that were found, DFT was given only the two that a learned potential, PET-OMat, chose after relaxing each itself. No value here is the potential's.", "The search can miss a real ferroelectric, as in our tests it did NaNO₂, which reverses by turning its groups.", "The remaining notes are on the crystal's structure and ground state.", "r²SCAN puts Cu's and Ag's filled d levels too high, so such a compound's gap is typically 0.6 to 1.1 eV too narrow, and can close."], "caution": "Some of these results are doubtful; see the notes after them.", "values": {"spontaneous_polarisation_μC_per_cm2": null, "switching_barrier_upper_bound_meV_per_atom": null, "polar_well_depth_upper_bound_meV_per_atom": null, "ideal_switching_field_upper_bound_MV_per_cm": null}, "structure": {"cell": {"a": 12.878, "b": 5.727, "c": 5.736, "beta": 116.42}, "sites": [["Cu", "4c", 0.118, 0, 0.8516], ["In", "4c", 0.1237, 0.4808, 0.3776], ["Se", "2a", 0, 0.7674, 0], ["Se", "4c", 0.2502, 0.2362, 0.2175], ["S", "2b", 0, 0.215, 0.5]], "relaxed_in": "r²SCAN", "starting_structure": "a calculated one, made by putting other elements into a structure from the Materials Project or the Crystallography Open Database and relaxing it with the learned potential PET-OMat"}, "ground_state": {"method": "r²SCAN", "program": "dft", "energy_above_hull_meV_per_atom": 2, "magnetic_order": "none"}, "notes_on_the_results": {"notes": ["This run failed a check, so its figures are only in these notes, as calculated, and aren't given as values. In r²SCAN the crystal's own gap is only 0.15 eV, just under our limit of 0.15 eV, below which a Berry phase may not be converged. The non-polar structure that was found is so distant that, without a firm path to it, it says little of the polar well.", "No polarisation or barrier is given. The reference is a non-polar structure halfway to the reversed crystal, but it has no gap, or nearly none, in r²SCAN (whose gaps are usually too narrow). Each atom is taken straight to a nearby place of its kind in the reversed copy, so routes on which a group turns far, and most on which layers slide, aren't tried.", "Relaxed with its symmetry held, the reference has space group C2/m, and came out 609 meV per atom above the crystal.", "With its own axes and origin, it has a = 15.715 Å, b = 5.442 Å, c = 5.236 Å and beta = 105.19°, with Cu at 4i (0.1258, 0, 0.7968), In at 4i (0.3807, 0, 0.6904), Se at 2a (0, 0, 0), Se at 4e (0.25, 0.25, 0) and S at 2c (0, 0, 0.5).", "The reference lies so high that it says little of how firmly the crystal is polar, and no depth is given for the polar well.", "The search found only far references, which take a large shear, or a shift of over 1.2 Å for some atom or 0.56 Å as a root mean square. A real crystal may well not switch by so long a route."]}, "run_times": {"this_property": ["The learned potential PET-OMat, screening of polarisation-switching paths (8 atoms, 6 paths): 23 s on 4 vCPUs (AMD EPYC).", "r²SCAN relaxation, 5 runs (8 atoms): from 14 s (240 k-points, 7 steps) to 35 s (450 k-points, 8 steps) on 16 vCPUs (AMD EPYC), summing to 1.9 min.", "r²SCAN relaxation (8 atoms, 120 k-points, 16 steps): 40 s on 4 vCPUs (AMD EPYC).", "Together these used 35 vCPU-minutes."]}}